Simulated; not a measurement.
{"formula": "GeS2", "space_group": "P2_1/c", "property": "an insulator's band gap by Slater's half-occupation idea, a semilocal stand-in for GW", "method": {"name": "the DFT-1/2 method, starting from the crystal as relaxed in r²SCAN+rVV10", "program": "VASP 6.6.1; Quantum ESPRESSO 7.5 for the free atoms' tabulated potentials", "run_in": "PBEsol-1/2", "in_general": "Ferreira, Marques and Teles's method (2008) adds to PBEsol the change in an atom's potential on losing half an electron, cut off to give the widest gap. It is self-consistent, without spin–orbit coupling. Against Tran and Blaha's measured gaps (2017), ours average 0.3 eV too wide for 32 semiconductors (at worst 1.0), and too narrow for five wide-gap oxides (0.5), seven wide-gap halides (1.0), and copper(I) oxide and halides (0.9). Quantum ESPRESSO's atomic code gives that change in the potential, and VASP the levels. Our own scripts trim the change, add it to the PAW data, choose the shells and radii, and find the band edges.", "caveats": ["Its base functional and its rule for d shells were kept here partly because the alternatives overshot measured gaps further, and this crystal may have been among those compared."]}, "structure": {"cell": {"a": 6.719, "b": 16.122, "c": 11.445, "beta": 90.79}, "sites": [["Ge", "4e", 0.1576, 0.1527, 0.279], ["Ge", "4e", 0.1734, 0.6925, 0.7761], ["Ge", "4e", 0.329, 0.1516, 0.7208], ["Ge", "4e", 0.3399, 0.5026, 0.7045], ["S", "4e", 0.0731, 0.1691, 0.5998], ["S", "4e", 0.1686, 0.6772, 0.2133], ["S", "4e", 0.1763, 0.6091, 0.622], ["S", "4e", 0.2213, 0.0364, 0.3779], ["S", "4e", 0.2727, 0.1129, 0.1053], ["S", "4e", 0.3293, 0.2442, 0.8633], ["S", "4e", 0.3332, 0.0257, 0.8006], ["S", "4e", 0.4202, 0.6677, 0.9019]], "relaxed_in": "r²SCAN+rVV10", "starting_structure": "a measured one from the Crystallography Open Database"}, "values": {"band_gap_in_PBEsol-1/2_in_eV": 3.11, "excess_of_the_least_direct_gap_over_the_band_gap_in_PBEsol-1/2_in_eV": 0}, "notes_on_the_results": {"notes": ["Band gap in PBEsol-1/2, by VASP, on the structure that r²SCAN+rVV10 gave: 3.11 eV, direct, at a point near k = (0, 0, 0.17). Here k is in the reciprocal axes of the conventional cell.", "In plain PBEsol, the valence top's projection on the atoms' orbitals is 96% S p. Half an electron was taken from S 3p.", "The radius was scanned on a coarser k-mesh, where plain PBEsol gives a gap of 2.26 eV. With S 3p's potential cut off at 1.57, 1.83 and 2.14 Å, the gap is 3.04, 3.11 and 2.88 eV, so 1.76 Å was taken, at the peak of a curve through those.", "With the correction, the projection is 98% S p at the valence top, and 40% Ge s and 39% S p at the conduction bottom.", "Band gap in r²SCAN+rVV10 itself, by our DFT code in the ground state: 2.72 eV, direct, at a point near k = (0, 0, 0.11)."]}, "run_times": {"this_calculation": ["VASP, PBEsol-1/2 ground state and band-edge search, with the coarser runs that choose the correction (48 atoms, 8 k-points): 74 min on 16 vCPUs (AMD EPYC)."]}}